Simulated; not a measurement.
{"formula": "C11H11CuN3O8", "space_group": "P-1", "property": "magnetic ground state among collinear orders", "method": {"name": "r²SCAN+rVV10", "program": "dft", "known_error": "On insulators without a U in our tests, it told rightly whether a magnet has a net moment or is an antiferromagnet in 124 of 135, missed measured ordered moments by 0.4 μB on average, and gave an order to 9 of 22 that really have none. Its competing phases and elements may have used any of our builds. Put on one zero, their energies agreed within 0.13 meV per atom in nine of ten, but about one magnetic run in fifty ended in another state."}, "notes": ["The moments are spins alone, and a site's is that within a sphere whose radius is about 0.4 of its atom's shortest bond.", "A label such as O1 counts that element's sites, in the structure's order.", "r²SCAN binds monovalent Cu in oxides too weakly against divalent Cu and the metal, by about 0.1 eV for each Cu atom in our test against measurement. So it makes Cu₂O unstable against CuO and Cu, though the real one is stable.", "Without a U, the gap in r²SCAN+rVV10 of a compound with moments on an open d shell can be several times too narrow."], "caution": "Some of these results are doubtful; see the notes after them.", "structure": {"cell": {"a": 6.844, "b": 8.947, "c": 11.548, "alpha": 67.3, "beta": 88.23, "gamma": 82.52}, "sites": [["Cu", "2i", 0.2434, 0.2532, 0.2535], ["C", "2i", 0.0159, 0.2481, 0.4653], ["C", "2i", 0.0881, 0.8309, 0.6067], ["C", "2i", 0.2015, 0.8533, 0.0724], ["C", "2i", 0.2106, 0.9585, 0.1338], ["C", "2i", 0.2401, 0.8939, 0.9442], ["C", "2i", 0.2564, 0.1127, 0.0599], ["C", "2i", 0.2879, 0.0471, 0.8716], ["C", "2i", 0.2929, 0.1558, 0.9309], ["C", "2i", 0.3125, 0.3644, 0.9825], ["C", "2i", 0.3319, 0.358, 0.4498], ["C", "2i", 0.4713, 0.4196, 0.3418], ["O", "2i", 0.0079, 0.8365, 0.7062], ["O", "2i", 0.1026, 0.6587, 0.2558], ["O", "2i", 0.1202, 0.6037, 0.0889], ["O", "2i", 0.2132, 0.2552, 0.4221], ["O", "2i", 0.2456, 0.8842, 0.5654], ["O", "2i", 0.404, 0.4962, 0.6487], ["O", "2i", 0.4501, 0.0083, 0.3468], ["O", "2i", 0.4509, 0.3861, 0.2452], ["N", "2i", 0.1386, 0.6948, 0.1438], ["N", "2i", 0.2709, 0.2472, 0.0889], ["N", "2i", 0.3276, 0.3152, 0.886], ["H", "2i", 0.0154, 0.1762, 0.5663], ["H", "2i", 0.0612, 0.6286, 0.5561], ["H", "2i", 0.179, 0.9229, 0.2322], ["H", "2i", 0.2267, 0.8065, 0.9022], ["H", "2i", 0.2407, 0.4626, 0.4581], ["H", "2i", 0.3212, 0.0802, 0.7733], ["H", "2i", 0.3292, 0.487, 0.9721], ["H", "2i", 0.3505, 0.3901, 0.792], ["H", "2i", 0.3787, 0.9565, 0.4236], ["H", "2i", 0.4138, 0.2891, 0.5379], ["H", "2i", 0.4347, 0.9565, 0.6275]], "relaxed_in": "r²SCAN+rVV10", "starting_structure": "a measured one from the Crystallography Open Database"}, "values": {"magnetic_order": "antiferromagnetic", "kind_of_order_is_decided_in_this_method": false, "net_moment_μB_per_formula_unit": 0.0, "site_moments_μB": {"Cu": [0.7, -0.7], "O1": [0.05, -0.05], "O4": [0.05, -0.05], "O8": [0.05, -0.05], "N2": [0.05, -0.05]}, "list_of_orders": [{"order": "spins opposed in all of the Cu–Cu pairs at 6.51 Å, 2/3 at 6.85 Å and none at 8.80 Å", "energy_meV_per_magnetic_atom": -0.2}, {"order": "spins opposed in half of the Cu–Cu pairs at 6.51 Å, 2/3 at 6.85 Å and none at 8.80 Å", "energy_meV_per_magnetic_atom": -0.2}, {"order": "spins opposed in none of the Cu–Cu pairs at 6.51 Å, all at 6.85 Å and none at 8.80 Å", "energy_meV_per_magnetic_atom": -0.2}, {"order": "spins opposed in half of the Cu–Cu pairs at 6.51 Å, none at 6.85 Å and all at 8.80 Å", "energy_meV_per_magnetic_atom": -0.2}, {"order": "the ground state's order (spins opposed in all of the Cu–Cu pairs at 6.51 Å, 1/3 at 6.85 Å and all at 8.80 Å)", "energy_meV_per_magnetic_atom": -0.2}, {"order": "parallel spins", "energy_meV_per_magnetic_atom": 0}]}, "ground_state": {"method": "r²SCAN+rVV10", "program": "dft", "energy_above_hull_meV_per_atom": 289}, "notes_on_the_results": {"notes": ["By their coarse meshes of k-points, the list's energies can be several meV off.", "The lowest orders that were compared lie within 1 meV per magnetic atom of each other, so in this method the crystal would order only below about 10 K, if at all, unless other pairs of spins couple more strongly.", "Its volume ends 7% smaller than in the measured structure from which it began. The calculation leaves out thermal and zero-point expansion.", "The magnetic order is undecided, since the lowest states are too close to rank with confidence. One of them has a net moment of 1.0 μB per formula unit, and the values are for another. Spins are opposed in all of the Cu–Cu pairs at 6.51 Å and in 1/3 at 6.85 Å. The spins form alternating (001) layers, 5.2 to 5.4 Å apart. With its spins parallel, the net moment is 1.00 μB per formula unit, which counts the spin outside the spheres too.", "This is the lowest state found from 17 collinear starts. The list's distances and energies, per Cu, are from rougher runs with fewer k-points, on the structure relaxed from parallel spins. With the full k-points, and relaxed only where that promised a gain, this state lies 0.2 meV per Cu below parallel spins. Relaxing this order promised next to no gain, so its structure is the one to which the parallel start relaxed. The list leaves out further states, from −0.2 up."]}}